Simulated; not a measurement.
{"formula": "Ta2NiRh", "space_group": "P4mm", "property": "orbital make-up of the electronic states", "method": {"name": "r²SCAN, with Löwdin's projections of the states", "program": "our DFT code", "known_error": "In our tests on 61 crystals, our DFT code and VASP agreed within 0.05 eV on a centre and 1 point on a share nine times in ten, but another choice of orbitals often changes a share by 10 to 60% of itself, and typically moves a centre by 0.1 eV, or by 0.3 for an early metal's d and 0.7 for a metal's p."}, "notes": ["Our DFT code projects the states on free atoms' orbitals, made orthogonal by Löwdin's method, and our own script averages over energy, so counts and shares are approximate.", "A shell's centre is the mean energy of the middle 80% of its filled states, over all its element's atoms, and its marks are the means around their 10% and 90% points. Its count includes its share of the bonds, so a formally empty shell has one too.", "Energies are from the Fermi level, and states are counted down to −12 eV, or −17 for Ta 5d. A shell may have gaps between its marks, so its centre is a mean and needn't be a level. Weight in a distant band can pull a mark far out, and the centre too.", "Densities of states are of both spins, and are converged to about 5%, except beside narrow peaks and in dips. Those at the Fermi level are averaged over about 0.1 eV, so beside a steep edge they take in its tail.", "The rest of the states lies in shells that aren't named, such as most elements' outer s, or in no orbital, as between the atoms. Most metals' empty p shells aren't projected on, so their neighbours' counts and shares take in part of that weight.", "These states are calculated without spin–orbit coupling, which would split Ta 5d."], "values": {"filled_shells": {"Ta 5d": {"electrons_per_atom": 3.9, "centre_eV": -2.72, "lower_mark_eV": -4.9, "upper_mark_eV": -0.7}, "Ni 3d": {"electrons_per_atom": 8.8, "centre_eV": -2.06, "lower_mark_eV": -3.8, "upper_mark_eV": -0.8}, "Rh 4d": {"electrons_per_atom": 8.3, "centre_eV": -3.11, "lower_mark_eV": -4.9, "upper_mark_eV": -0.9}}, "states_at_the_fermi_level_per_eV_per_atom": 0.47, "mean_states_per_eV_per_atom_in_ranges_from_the_fermi_level": {"−1.5 to 0 eV": 1.18, "−0.3 to 0 eV": 0.51, "0 to 0.3 eV": 0.45, "0 to 1.5 eV": 0.64}, "shares_at_the_fermi_level_percent": {"Ta 5d": 42, "Rh 4d": 23, "Ni 3d": 15, "the rest": 20}, "states_at_the_fermi_level_per_eV_per_atom_of_its_element": {"Ta 5d": 0.39, "Ni 3d": 0.29, "Rh 4d": 0.44}}, "structure": {"cell": {"a": 3.179, "c": 5.971}, "sites": [["Ta", "1a", 0, 0, 0], ["Ta", "1b", 0.5, 0.5, 0.3076], ["Ni", "1a", 0, 0, 0.5104], ["Rh", "1b", 0.5, 0.5, 0.7647]], "relaxed_in": "r²SCAN", "starting_structure": "a calculated one from the Alexandria database"}, "ground_state": {"method": "r²SCAN", "program": "our DFT code", "energy_above_hull_meV_per_atom": 31, "magnetic_order": "none"}, "notes_on_the_results": {"notes": ["Within 1.5 eV of the Fermi level the density of states, per eV and atom and averaged over about 0.1 eV, is highest (1.78) at the lower end of that range. Within 1.5 eV of the Fermi level it is lowest (0.45) at +0.05 eV."]}, "run_times": {"this_property": ["Our DFT code, r²SCAN single point with density of states (4 atoms, 726 k-points, 4,851-point k-mesh for the density of states): 31 s on 4 vCPUs (AMD EPYC)."]}}